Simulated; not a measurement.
{"material": "amorphous SiO₂/largely crystalline HfO₂ with an oxide layer of Zr", "family": "dipole layers between amorphous silica and largely crystalline hafnia", "design": {"dopant": "Zr", "codopant": null, "share": 50}, "added_cations_1e14_per_cm2": {"Zr": 7.26}, "method": "Learned potentials made this structure. NEP89 quenched the two films, and PET-MAD relaxed them, and then, with every mass set to 25 u, melted the middle of the stack at 5000 K, held it at 3200 K for 4.5 ps, cooled it to 1400 K in 9 ps and then to 100 K, and relaxed it. r²SCAN at 500 eV (PAW, Γ point, dipole correction) then relaxed it for up to 12 steps, towards 0.12 eV/Å. Atoms tagged 0 stayed where the potentials put them, and those tagged 2 moved as one body. The undoped stacks' and crystalline oxides' values were calculated beforehand in the DFT code, with the same PAW files. A threshold shift is the vacuum step of a blank, which is the same stack with a layer of HfO₂, less this stack's.", "check_against_measurements": "This method missed its check: for six elements, differences between mean shifts were 0.32 V off, where 0.25 was allowed and predicting no change gives 0.44. That supports a large change's direction, and not its size. The other quantities are unchecked. No measured shift was compared for Zr.", "limits": "There is no silicon channel, gate metal or fixed charge, and the layer was put at the interface by hand. The potentials have no explicit long-range electrostatics. PET-MAD's energies favour large dipoles more than r²SCAN's do, so it probably exaggerates differences between layers. The slab's free faces can set its gap. The melt's height is fixed by an assumed volume for each oxide, which the added thickness mostly repeats.", "note": "This is one small glass. Its step scatters from glass to glass by 0.6 to 1.2 V, depending on the layer, so only the mean of many is a prediction. A state's shares are as the DFT code divides it among the atoms, and another division would give other shares.", "zero_of_the_shifts": "The blank only adds HfO₂ to HfO₂, which should shift nothing, yet its vacuum step lies 0.26 ± 0.05 V from that of the stack with no layer, for an unknown cause. So the zero of these shifts is unsure by about that much, and those from the blank were mostly more negative than the measured ones. This layer's mean shift is negative from the blank and positive from the stack with no layer, so the calculation doesn't show which way it moves a threshold.", "threshold_shift_of_all_cells_V": {"mean": -0.075, "standard_error": 0.065, "cells": 125, "mean_from_the_stack_with_no_layer": 0.199}, "r2SCAN": {"vacuum_step_hafnia_less_silica_eV": -2.405, "slab_gap_eV": 4.105, "highest_filled_state_shares": {"O": 0.95, "Si": 0.03, "Hf": 0.0, "Zr": 0.01}, "lowest_empty_state_shares": {"O": 0.39, "Si": 0.0, "Hf": 0.61, "Zr": 0.0}, "threshold_shift_V": 1.407, "largest_force_left_eV_per_angstrom": 0.051, "dopants": {"Zr": {"effective_coordination_number": 4.94, "oxygen_bond_angstrom": 2.05, "share_of_its_oxygens_on_Si": 0.29, "share_of_its_oxygens_on_Hf": 0.65}}, "Si_O_Si_bridges": 43, "oxygens_on_one_Si": 10, "O_O_bonds": 0}, "structure_from_the_learned_potentials": {"cell_angstrom": [10.5, 10.5, 29.0], "elements": "O O Si Si Si Si O Si O O O Si O O O O O O O O Si Si Si Si O O O O O O O Si O O O O O O Si O Si O O O Si Si Si Si O O Si Si Si O O O Si O O O O O O Si Si Si O O O O O O Hf O O O Hf O Hf O O Hf Hf O Hf O O O O Hf O Hf Hf O O O O O O O O O O O O O O O O Hf O O Hf Hf O Hf O O O O Hf Hf Hf O Hf Hf Hf Hf O O O O O O Hf O O O O Hf Hf O O Hf Zr O O O O O Zr O Zr Zr O O O Zr O O O Zr O O O Zr O Zr", "tags": "010000111110011101010010010000100010011011011011111011111011000100110000112111222221222122211122112221212111111212222112121212211211222112112121111111111111111111111111", "positions_angstrom": [[1.488, 1.186, 6.954], [3.938, 1.447, 10.024], [5.208, 3.607, 6.298], [2.001, 6.512, 8.519], [0.108, 1.765, 7.649], [2.524, 10.424, 6.728], [0.284, 1.907, 11.874], [9.936, 8.1, 14.313], [3.47, 3.028, 11.833], [5.84, 1.733, 12.038], [7.38, 2.651, 14.622], [10.142, 4.735, 7.948], [2.964, 9.984, 8.247], [9.061, 8.675, 10.743], [4.45, 9.419, 10.182], [8.362, 0.956, 12.891], [0.076, 7.246, 5.155], [9.307, 4.847, 13.598], [6.92, 10.474, 6.167], [6.495, 10.237, 13.758], [5.449, 0.636, 6.501], [6.545, 5.991, 6.44], [3.937, 4.584, 11.603], [3.738, 6.014, 6.163], [5.057, 3.62, 7.915], [8.556, 7.521, 13.542], [7.717, 6.801, 5.684], [5.443, 2.107, 5.821], [2.614, 6.814, 5.33], [1.752, 9.341, 5.796], [2.434, 7.171, 9.877], [5.653, 4.68, 8.978], [9.348, 0.839, 7.139], [1.266, 7.563, 7.523], [6.949, 10.134, 10.963], [9.539, 5.99, 7.128], [3.376, 6.123, 7.748], [2.887, 8.26, 12.148], [8.185, 4.487, 10.514], [9.103, 8.836, 6.27], [4.156, 9.197, 11.769], [0.568, 1.773, 9.205], [10.342, 3.314, 7.168], [0.745, 10.044, 10.853], [8.216, 5.955, 13.103], [9.23, 7.217, 6.084], [4.238, 1.625, 11.618], [6.91, 0.52, 12.334], [4.469, 4.978, 10.091], [9.212, 4.592, 9.275], [0.073, 1.022, 10.553], [4.172, 0.146, 9.126], [2.148, 7.018, 11.448], [6.788, 4.019, 9.885], [8.038, 5.819, 11.486], [0.564, 7.324, 11.59], [10.442, 8.833, 11.603], [7.96, 9.428, 8.364], [3.812, 0.213, 12.343], [9.042, 0.704, 10.07], [6.523, 4.466, 5.872], [3.907, 4.44, 5.735], [3.986, 0.092, 5.981], [8.21, 9.823, 9.963], [1.427, 7.761, 5.906], [8.323, 10.082, 6.937], [5.062, 4.779, 12.714], [2.634, 5.548, 11.919], [5.176, 6.732, 5.973], [1.083, 5.178, 8.559], [6.45, 5.825, 8.091], [5.37, 0.556, 8.12], [7.64, 1.612, 19.677], [4.179, 8.342, 17.796], [7.472, 4.344, 22.023], [2.122, 0.39, 20.164], [5.915, 9.629, 17.904], [9.18, 5.965, 20.132], [7.472, 8.125, 23.402], [0.477, 6.878, 21.821], [3.972, 4.35, 22.033], [5.722, 5.461, 22.306], [3.97, 8.128, 23.408], [2.037, 2.893, 19.714], [5.722, 0.217, 22.315], [0.472, 4.349, 22.032], [9.222, 1.579, 23.795], [7.25, 3.202, 18.46], [2.221, 1.584, 23.802], [3.972, 2.88, 23.426], [5.722, 1.581, 23.792], [0.626, 6.851, 19.755], [7.33, 7.051, 19.713], [4.35, 3.22, 18.657], [2.222, 9.276, 23.839], [2.222, 4.029, 23.845], [3.754, 0.369, 18.135], [3.909, 5.819, 18.075], [9.218, 4.024, 23.844], [0.475, 9.603, 22.022], [3.964, 1.631, 21.839], [9.473, 8.627, 15.757], [2.22, 6.834, 23.786], [2.038, 5.333, 16.283], [7.47, 1.626, 21.837], [9.235, 2.998, 20.056], [10.342, 2.746, 17.872], [5.68, 5.708, 20.095], [1.816, 8.302, 16.727], [5.789, 4.564, 18.121], [6.864, 5.925, 14.031], [3.96, 6.879, 21.822], [7.279, 0.779, 15.379], [0.474, 8.126, 23.407], [5.724, 9.272, 23.834], [2.222, 0.222, 22.32], [7.472, 9.599, 22.016], [10.397, 8.36, 18.73], [2.134, 0.482, 15.8], [3.97, 9.603, 22.022], [2.159, 9.534, 18.22], [0.472, 2.879, 23.427], [3.766, 1.628, 19.74], [9.223, 6.829, 23.774], [0.336, 1.716, 19.669], [9.222, 5.46, 22.306], [2.222, 5.466, 22.311], [4.05, 7.137, 19.692], [5.727, 0.794, 20.04], [5.725, 4.026, 23.845], [0.467, 6.882, 14.484], [5.686, 8.341, 19.804], [5.72, 6.832, 23.773], [0.474, 1.631, 21.84], [7.472, 2.877, 23.423], [2.386, 5.688, 20.188], [9.244, 0.409, 20.183], [9.221, 9.27, 23.832], [0.54, 5.274, 18.531], [9.116, 4.408, 18.471], [9.223, 0.216, 22.315], [7.689, 8.478, 18.369], [7.47, 6.873, 21.818], [0.542, 1.652, 16.282], [0.233, 5.031, 15.253], [4.49, 7.421, 14.954], [9.349, 4.908, 16.521], [7.454, 5.747, 18.214], [5.38, 8.398, 12.472], [0.506, 0.295, 18.005], [2.362, 4.342, 18.268], [5.47, 4.602, 16.216], [9.25, 9.51, 17.521], [3.726, 1.586, 16.15], [10.371, 9.215, 13.202], [5.65, 0.906, 16.559], [2.298, 2.783, 16.929], [3.223, 7.018, 16.375], [9.237, 0.721, 15.926], [0.28, 2.97, 14.744], [6.602, 9.106, 16.048], [5.8, 3.946, 14.376], [7.668, 0.408, 18.01], [4.388, 2.553, 14.6], [2.306, 8.183, 19.709], [6.188, 8.032, 14.236], [8.55, 3.325, 11.53], [9.41, 2.647, 13.117]]}, "structure_after_r2SCAN": {"cell_angstrom": [10.5, 10.5, 29.0], "elements": "O O Si Si Si Si O Si O O O Si O O O O O O O O Si Si Si Si O O O O O O O Si O O O O O O Si O Si O O O Si Si Si Si O O Si Si Si O O O Si O O O O O O Si Si Si O O O O O O Hf O O O Hf O Hf O O Hf Hf O Hf O O O O Hf O Hf Hf O O O O O O O O O O O O O O O O Hf O O Hf Hf O Hf O O O O Hf Hf Hf O Hf Hf Hf Hf O O O O O O Hf O O O O Hf Hf O O Hf Zr O O O O O Zr O Zr Zr O O O Zr O O O Zr O O O Zr O Zr", "tags": "010000111110011101010010010000100010011011011011111011111011000100110000112111222221222122211122112221212111111212222112121212211211222112112121111111111111111111111111", "positions_angstrom": [[1.488, 1.186, 6.954], [3.929, 1.448, 10.025], [5.208, 3.607, 6.298], [2.001, 6.512, 8.519], [0.108, 1.765, 7.649], [2.524, 10.424, 6.728], [0.295, 1.915, 11.844], [10.082, 8.18, 14.196], [3.491, 3.054, 11.823], [5.878, 1.789, 11.982], [7.55, 2.768, 14.589], [10.142, 4.735, 7.948], [2.964, 9.984, 8.247], [9.09, 8.712, 10.721], [4.472, 9.422, 10.166], [8.368, 0.998, 12.919], [0.076, 7.246, 5.155], [9.474, 4.942, 13.436], [6.92, 10.474, 6.167], [6.503, 10.295, 13.714], [5.449, 0.636, 6.501], [6.545, 5.991, 6.44], [3.933, 4.613, 11.571], [3.738, 6.014, 6.163], [5.057, 3.62, 7.915], [8.701, 7.582, 13.44], [7.717, 6.801, 5.684], [5.443, 2.107, 5.821], [2.614, 6.814, 5.33], [1.752, 9.341, 5.796], [2.47, 7.184, 9.862], [5.653, 4.68, 8.978], [9.348, 0.839, 7.139], [1.266, 7.563, 7.523], [6.974, 10.179, 10.939], [9.539, 5.99, 7.128], [3.376, 6.123, 7.748], [2.949, 8.269, 12.141], [8.186, 4.496, 10.48], [9.103, 8.836, 6.27], [4.214, 9.21, 11.752], [0.584, 1.826, 9.195], [10.342, 3.314, 7.168], [0.803, 10.072, 10.746], [8.356, 6.028, 12.972], [9.23, 7.217, 6.084], [4.268, 1.653, 11.602], [6.934, 0.571, 12.296], [4.45, 4.989, 10.062], [9.209, 4.546, 9.254], [0.1, 1.044, 10.513], [4.172, 0.146, 9.126], [2.184, 7.046, 11.429], [6.771, 4.025, 9.904], [8.118, 5.88, 11.374], [0.601, 7.372, 11.538], [10.499, 8.885, 11.52], [7.96, 9.428, 8.364], [3.885, 0.23, 12.341], [9.065, 0.724, 10.054], [6.523, 4.466, 5.872], [3.907, 4.44, 5.735], [3.986, 0.092, 5.981], [8.225, 9.848, 9.941], [1.427, 7.761, 5.906], [8.323, 10.082, 6.937], [5.076, 4.879, 12.648], [2.622, 5.564, 11.914], [5.176, 6.732, 5.973], [1.083, 5.178, 8.559], [6.45, 5.825, 8.091], [5.37, 0.556, 8.12], [7.782, 1.726, 19.402], [4.3, 8.46, 17.611], [7.608, 4.445, 21.774], [2.248, 0.484, 19.948], [6.051, 9.716, 17.73], [9.323, 6.073, 19.884], [7.608, 8.226, 23.153], [0.613, 6.979, 21.572], [4.108, 4.45, 21.784], [5.858, 5.561, 22.057], [4.106, 8.228, 23.159], [2.171, 2.977, 19.48], [5.858, 0.317, 22.066], [0.608, 4.45, 21.783], [9.358, 1.68, 23.546], [7.387, 3.341, 18.227], [2.357, 1.684, 23.553], [4.108, 2.98, 23.177], [5.858, 1.682, 23.543], [0.776, 6.949, 19.513], [7.481, 7.167, 19.486], [4.503, 3.37, 18.526], [2.358, 9.377, 23.59], [2.358, 4.129, 23.596], [3.812, 0.486, 17.901], [4.036, 5.925, 17.852], [9.354, 4.125, 23.595], [0.611, 9.704, 21.773], [4.1, 1.731, 21.59], [9.621, 8.662, 15.651], [2.356, 6.934, 23.537], [2.202, 5.381, 16.08], [7.606, 1.727, 21.588], [9.37, 3.107, 19.804], [10.514, 2.878, 17.636], [5.822, 5.804, 19.868], [1.957, 8.385, 16.535], [5.923, 4.694, 17.922], [7.012, 5.969, 13.891], [4.096, 6.98, 21.573], [7.457, 0.871, 15.259], [0.61, 8.227, 23.158], [5.86, 9.373, 23.585], [2.358, 0.323, 22.071], [7.608, 9.7, 21.767], [10.633, 8.512, 18.514], [2.231, 0.556, 15.458], [4.106, 9.704, 21.774], [2.271, 9.591, 18.05], [0.608, 2.98, 23.178], [3.893, 1.726, 19.487], [9.359, 6.93, 23.525], [0.478, 1.83, 19.422], [9.358, 5.56, 22.057], [2.358, 5.567, 22.062], [4.186, 7.229, 19.463], [5.879, 0.865, 19.752], [5.861, 4.126, 23.596], [0.655, 6.995, 14.328], [5.817, 8.42, 19.592], [5.856, 6.933, 23.524], [0.61, 1.732, 21.591], [7.608, 2.978, 23.174], [2.522, 5.771, 19.948], [9.369, 0.513, 19.911], [9.357, 9.37, 23.583], [0.688, 5.386, 18.287], [9.258, 4.536, 18.215], [9.359, 0.317, 22.066], [7.897, 8.729, 18.345], [7.606, 6.973, 21.57], [0.722, 1.742, 16.048], [0.402, 5.132, 15.054], [4.681, 7.52, 14.838], [9.477, 5.035, 16.288], [7.578, 5.912, 17.957], [5.474, 8.425, 12.397], [0.676, 0.425, 17.776], [2.512, 4.416, 18.03], [5.55, 4.718, 16.031], [9.42, 9.662, 17.338], [3.853, 1.568, 15.873], [10.462, 9.323, 13.104], [5.742, 0.889, 16.363], [2.508, 2.811, 16.722], [3.353, 7.102, 16.167], [9.454, 0.781, 15.68], [0.44, 3.091, 14.569], [6.827, 9.115, 15.961], [5.939, 4.039, 14.23], [7.835, 0.614, 17.658], [4.568, 2.611, 14.407], [2.457, 8.269, 19.551], [6.369, 8.106, 14.12], [8.505, 3.352, 11.54], [9.46, 2.71, 13.078]]}, "run_times": ["melt and quench of 2 cells with the learned potential PET-MAD, 64 runs (168 atoms): 2,068 to 5,684 s each on 4 vCPUs (AMD EPYC, Intel Xeon).", "r²SCAN relaxation, 127 runs (168 atoms): 86 to 1,013 s each on 16 vCPUs (AMD EPYC, Intel Xeon).", "HSE06 single point, 4 runs (168 atoms): 453 to 601 s each on 16 vCPUs (AMD EPYC)."]}